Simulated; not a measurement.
{"formula": "ZrNb4Mn5", "space_group": "P4/mmm", "property": "plasma frequency and Fermi velocity", "method": {"name": "r²SCAN", "program": "The DFT code and BoltzTraP2 26.3.1", "known_error": "In our tests on 28 metals, its plasma frequencies missed the measured ones by 13% in the median and were mostly too high, most of all in the magnets Fe and FeSn, at 1.7 and 2.6 times the measured."}, "notes": ["BoltzTraP2 interpolated the bands from 330 irreducible k-points. The sums over the Fermi surface are at 300 K, without spin–orbit coupling. The plasma frequency is Drude's, unscreened. All electrons are taken to have one mean free path λ, which isn't calculated. Correlations that make electrons heavier are left out.", "These are the figures of the magnetic order that is given, and can change much with that order.", "The remaining notes are on the crystal's structure and ground state.", "r²SCAN can give a metal moments that are too large, or that the real one lacks, and can choose the wrong order.", "r²SCAN's large moments on Mn made several metals' volumes over 5% too large in our tests."], "caution": "The crystal's structure or ground state is in some doubt; see the notes after the results.", "values": {"plasma_frequency_eV": 3.9, "rms_fermi_velocity_1e5_m_per_s": 4.2, "resistivity_times_mean_free_path_1e-16_ohm_m2": 14.6, "lowest_plasma_frequency_eV": 1.88, "highest_plasma_frequency_eV": 4.59, "resistivity_times_mean_free_path_along_best_axis_1e-16_ohm_m2": 10.7, "resistivity_times_mean_free_path_along_worst_axis_1e-16_ohm_m2": 54.2, "spin_polarisation_of_current_percent": -6}, "structure": {"cell": {"a": 3.065, "c": 16.426}, "sites": [["Zr", "1a", 0, 0, 0], ["Nb", "2g", 0, 0, 0.2223], ["Nb", "2g", 0, 0, 0.4076], ["Mn", "1d", 0.5, 0.5, 0.5], ["Mn", "2h", 0.5, 0.5, 0.1215], ["Mn", "2h", 0.5, 0.5, 0.3137]], "relaxed_in": "r²SCAN", "starting_structure": "a calculated one from the Alexandria database"}, "ground_state": {"method": "r²SCAN", "program": "dft", "energy_above_hull_meV_per_atom": 108, "magnetic_order": "ferrimagnetic", "kind_of_order_is_decided_in_this_method": false}, "notes_on_the_results": {"notes": ["The plasma frequency is 4.59 eV in the ab plane and 1.88 along c, with a root mean square of 3.90.", "The resistivity times λ is 10.7 × 10⁻¹⁶ Ω m² in the ab plane and 54.2 along c, with a harmonic mean of 14.6.", "The mean plasma frequency is 2.68 eV for the majority spin and 2.84 eV for the minority spin, which add in squares. In these sums the two spins have 0.23 and 0.28 states per eV and atom, with root-mean-square velocities of 4.29 and 4.12 × 10⁵ m/s. With one relaxation time, the current's spin polarisation is 6%, in favour of the minority spin.", "The remaining notes are on the crystal's structure and ground state.", "The magnetic order is undecided, since the lowest states are too close to rank with confidence."]}, "run_times": {"this_property": ["r²SCAN single point with band energies, 5 runs (10 atoms, 576 k-points, spin-polarised): from 18 s (bands at 63 k-points) to 33 s (bands at 320 k-points) on 16 vCPUs (AMD EPYC), summing to 2.1 min.", "BoltzTraP2, band interpolation and Boltzmann transport, 3 runs (10 atoms, 16 bands): from 8 s (63 irreducible k-points) to 11 s (330 irreducible k-points) on 4 vCPUs (AMD EPYC), summing to 29 s.", "Together these used 36 vCPU-minutes."]}}